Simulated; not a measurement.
{"formula": "AgGe2As3", "space_group": "Cc", "property": "relaxed structure and formation energy", "method": {"name": "r²SCAN", "program": "dft", "known_error": "On compounds other than oxides and halides in our tests, it missed measured formation enthalpies by 0.06 eV per atom and volumes by 1.6% on average. Its competing phases and elements may have used any of our builds. Put on one zero, their energies agreed within 0.13 meV per atom in nine of ten, but about one magnetic run in fifty ended in another state."}, "notes": ["A learned potential took the relaxation's first steps, and DFT finished it. No distortion of lower symmetry was looked for, except any that an order of spins or orbitals brings, so the crystal may be unstable against one.", "The hull is built from a list of measured and predicted phases of these elements, in the same method. Most of those were relaxed by a learned potential and then loosely by DFT, which in a few left the potential's cell as it was.", "In our tests the cohesive energies of 22 transition metals missed by 0.4 eV per atom on average, and a compound carries its elements' errors in proportion.", "The states at the Fermi level are averaged over about 0.1 eV.", "A label such as Ge1 counts that element's sites, in the structure's order.", "The formation energy is relative to fcc Ag, diamond Ge and black As (not its usual form).", "Our list of phases has no other structure of this formula, so none was compared."], "values": {"formation_energy_eV_per_atom": 0.021, "energy_above_hull_meV_per_atom": 73, "cohesive_energy_eV_per_atom": 3.19, "band_gap_eV": 0.0, "states_at_fermi_level_per_eV_per_atom": 0.05, "unenhanced_sommerfeld_coefficient_mJ_per_K2_per_mol_of_atoms": 0.12, "density_g_per_cm3": 5.53, "volume_Å3_per_atom": 23.9, "magnetic_order": "none", "dimensions_of_bonding": 3, "is_polar": true, "nearest_neighbours_Å": {"Ge–As": 2.4, "Ag–As": 2.53}, "neighbours": {"Ag": "4 As (1 at 2.53, 2 at 2.55 and 1 at 2.56 Å) [AgAs₄ tetrahedron, angles 105 to 114°]", "Ge1": "4 As (1 at 2.41, 1 at 2.47 and 2 at 2.52 Å) [GeAs₄ tetrahedron, angles 106 to 112°]", "Ge2": "4 As (1 at 2.40, 1 at 2.48 and 2 at 2.49 Å) [GeAs₄ tetrahedron, angles 106 to 113°]", "As1": "3 Ge (1 at 2.47 and 2 at 2.49 Å) and 1 Ag at 2.55 Å", "As2": "2 Ge at 2.40 and 2.41 Å and 2 Ag at 2.53 and 2.55 Å", "As3": "3 Ge (1 at 2.48 and 2 at 2.52 Å) and 1 Ag at 2.56 Å"}, "shortest_distances_of_other_pairs_Å": {"Ag–Ge": 3.94, "Ge–Ge": 3.96}, "lowest_mixture_of_other_formulas": [{"formula": "GeAs2", "space_group": "Pbam", "share_of_atoms": 0.5, "formation_energy_eV_per_atom": -0.064, "structure_is_from": "the Materials Project"}, {"formula": "GeAs", "space_group": "C2/m", "share_of_atoms": 0.333, "formation_energy_eV_per_atom": -0.061, "structure_is_from": "the Materials Project"}, {"formula": "Ag", "share_of_atoms": 0.167}], "energy_above_that_mixture_meV_per_atom": 73}, "structure": {"cell": {"a": 7.02, "b": 12.305, "c": 6.979, "beta": 107.91}, "sites": [["Ag", "4a", 0, 0.0816, 0], ["Ge", "4a", 0.0047, 0.2552, 0.5014], ["Ge", "4a", 0.4807, 0.0839, 0.4984], ["As", "4a", 0.1179, 0.422, 0.3728], ["As", "4a", 0.1223, 0.0931, 0.3806], ["As", "4a", 0.1274, 0.2554, 0.8802]], "relaxed_in": "r²SCAN", "before_relaxation": {"source": "a calculated one from the Alexandria database", "space_group": "Cc", "cell": {"a": 7.116, "b": 12.446, "c": 7.087, "beta": 107.96}, "sites": [["Ag", "4a", 0, 0.0824, 0], ["Ge", "4a", 0.0019, 0.2548, 0.4974], ["Ge", "4a", 0.4803, 0.0834, 0.4948], ["As", "4a", 0.1188, 0.4213, 0.3694], ["As", "4a", 0.1206, 0.0915, 0.3779], ["As", "4a", 0.125, 0.2548, 0.876]]}}, "notes_on_the_results": {"notes": ["Through its 4 As, Ag shares corners with 2 Ag (Ag–As–Ag 105°) and 10 Ge. Through its 4 As, each Ge shares corners with 5 Ag and 7 Ge (Ge–As–Ge 107 to 115°).", "No moments survive from a start with parallel spins.", "It has no gap, as the valence and conduction bands overlap, by at least 0.33 eV."]}, "run_times": {"relaxation_and_ground_state": ["The learned potential PET-MAD, first guess at the structure, which DFT may not use (12 atoms): 9 s on 4 vCPUs (Intel Xeon).", "r²SCAN single point, 2 runs (12 atoms): 20 s (36 k-points, spin-polarised) and 22 s (5×5×5 k-mesh, light settings) on 4 vCPUs (AMD EPYC).", "r²SCAN single point, 2 runs (12 atoms): 13 s (288 k-points) and 14 s (5×5×5 k-mesh, spin-polarised, light settings) on 16 vCPUs (AMD EPYC).", "r²SCAN relaxation (12 atoms, 135 k-points, 5 steps): 24 s on 16 vCPUs (AMD EPYC).", "r²SCAN single point with band energies, 3 runs (12 atoms, 192 k-points): from 15 s (bands at 15 k-points) to 32 s (bands at 222 k-points) on 16 vCPUs, summing to 63 s.", "Together these used 34 vCPU-minutes."]}}